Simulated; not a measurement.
{"formula": "Sr2ZrGeO6", "space_group": "Fm-3m", "property": "spin–orbit splittings at the band edges", "method": {"name": "r²SCAN with spin–orbit coupling", "program": "dft", "known_error": "In our tests on 11 semiconductors with no atom heavier than tellurium, r²SCAN's split-off energies were typically 5% under the measured ones (in Carrier and Wei, arXiv:cond-mat/0403409), while its gaps are usually too narrow, and its spin splittings have had only one test against measurement (Sakano et al., arXiv:1205.3005)."}, "notes": ["The bands, and so the gap, were made self-consistent with spin–orbit coupling, with no atom moved.", "The crystal has an inversion, which with time reversal keeps every level twofold, so no band's spins are split.", "The remaining notes are on the crystal's structure and ground state.", "The gap in r²SCAN is typically 20 to 30% too narrow, by our tests."], "values": {"r²SCAN_gap_without_the_coupling_eV": 4.84, "r²SCAN_gap_with_the_coupling_eV": 4.81, "valence_top_at": "Γ", "conduction_bottom_at": "Γ", "valence_split_off_energy_eV": 0.018, "valence_spin_splitting_meV": 0, "valence_spin_splitting_coefficient_α_eV_Å": 0, "conduction_split_off_energy_eV": 0.079, "conduction_spin_splitting_meV": 0, "conduction_spin_splitting_coefficient_α_eV_Å": 0}, "structure": {"cell": {"a": 7.925}, "sites": [["Sr", "8c", 0.25, 0.25, 0.25], ["Zr", "4a", 0, 0, 0], ["Ge", "4b", 0.5, 0.5, 0.5], ["O", "24e", 0.2611, 0, 0]], "relaxed_in": "r²SCAN", "starting_structure": "a calculated one from the Materials Project"}, "ground_state": {"method": "r²SCAN", "program": "dft", "energy_above_hull_meV_per_atom": 5, "magnetic_order": "none"}, "notes_on_the_results": {"notes": ["Without the coupling, the valence edge at Γ is a threefold level. With it, the edge there is fourfold, counting spins, and a twofold level lies 18 meV lower, which is the split-off energy.", "Without the coupling, the conduction edge at Γ is a threefold level. With it, the edge there is fourfold, counting spins, and a twofold level lies 79 meV higher, which is the split-off energy."]}, "run_times": {"this_property": ["r²SCAN+SOC single point with band energies (10 atoms, 4×4×4 k-mesh, with a search for the band edges over many further k-points): 5 s on 16 vCPUs (AMD EPYC)."]}}